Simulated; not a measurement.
{"formula": "KCa2AtO6", "space_group": "R3", "property": "refractive index and optical absorption", "method": {"name": "r²SCAN by independent particles, moved to HSE06's gap, without excitons, local fields, phonons or spin–orbit coupling", "program": "dft", "known_error": "In our tests on 54 crystals with direct gaps over 1.2 eV, it missed the refractive index measured below the gap by 3% on average, while Abbe numbers were about a quarter too high, and absorption near the edge was often only half the measured."}, "notes": ["If p, d or f levels of At form a band edge, spin–orbit coupling mixes them, which can brighten a weak or forbidden transition, though not one that parity forbids.", "The onsets share the error of HSE06's gap. In our tests on 150 semiconductors to which it gave 1 to 4 eV, HSE06 missed the measured gap by 0.3 eV on average, and was up to about 1 eV too narrow in ionic ones.", "The remaining notes are on the crystal's structure and ground state.", "Nearly all the compounds of At from which the hull is built are copies of like elements' compounds, so a missing competing phase is likelier than usual.", "Spin–orbit coupling, left out unless a result names it, is strong in At. In our r²SCAN tests it raised four astatides' formation energies by 0.2 eV per At atom, lowered KAtF₄'s by as much, and narrowed the astatides' gaps by up to 0.9 eV.", "The gap in r²SCAN is typically 20 to 30% too narrow, by our tests."], "caution": "Some of these results are doubtful; see the notes after them.", "structure": {"cell": {"a": 5.893, "c": 15.731}, "sites": [["K", "3a", 0, 0, 0], ["Ca", "3a", 0, 0, 0.2135], ["Ca", "3a", 0, 0, 0.7288], ["At", "3a", 0, 0, 0.526], ["O", "9b", 0.0474, 0.3726, 0.1257], ["O", "9b", 0.0912, 0.7035, 0.2731]], "relaxed_in": "r²SCAN", "starting_structure": "a guess, made by putting other elements into another crystal's structure, with its cell estimated from like compounds, by learned potentials and a fit to DFT's volumes"}, "values": {"refractive_index_at_long_wavelengths": 1.85, "electronic_permittivity": 3.41, "refractive_index_at_589_nm": 1.9, "refractive_index_at_589_nm_by_polarisation": {"across c": 1.91, "along c": 1.89}, "birefringence_at_long_wavelengths": 0.013, "birefringence_at_589_nm": 0.013, "abbe_number": 17, "onset_of_direct_absorption_at_1_per_μm_eV": 3.27, "onset_above_band_gap_eV": 0.37, "onset_of_direct_absorption_at_10_per_μm_eV": 3.42, "direct_absorption_at_589_nm_per_μm": 0, "efficiency_of_an_ideal_solar_cell_0.5_μm_thick_by_direct_absorption_percent": 2.3}, "ground_state": {"method": "r²SCAN", "program": "dft", "energy_above_hull_meV_per_atom": 39, "magnetic_order": "none"}, "notes_on_the_results": {"notes": ["Every transition is moved up by 1.16 eV, which makes the least direct gap 3.03 eV, as in HSE06. The band gap in HSE06 is 2.90 eV, and without phonons nothing is absorbed between the two.", "The transition across r²SCAN's least direct gap, at Γ, is weak: its Kane energy 2|p|²/m is 0.01 eV, as a mean over polarisations (0.00 across c and 0.04 along c). No transition at that point up to 3.0 eV higher has a mean Kane energy of 1 eV.", "The polarisations' onsets lie close together: their spread, from where one reaches 1 per μm to where all do, is 0.07 eV.", "Up to 10 eV, the mean ε₂, smoothed by 0.1 eV, has peaks of 1.1 at 3.5 eV, 2.7 at 4.2 eV, 12 at 8.2 eV and 6.1 at 9.4 eV.", "Sunlight (AM1.5G) offers 2.4 mA/cm² above the band gap of 2.90 eV, of which a film 500 nm thick on a mirror, with no reflection at its front, absorbs 1.0 by direct transitions. With only the radiative loss of a perfect absorber with that gap, a film's efficiency would be 2.3%.", "Spin–orbit coupling, which is left out, widens the least direct gap by 0.05 eV, and may move the onsets by as much."]}, "run_times": {"this_property": ["HSE06 single point with band energies (10 atoms, 4×4×4 k-mesh, bands at 1 k-point): 37 s on 16 vCPUs (Intel Xeon).", "r²SCAN single point with independent-particle optics, 2 runs (10 atoms, 100 k-points): 9 s (1 k-point for the optics, 26 empty bands) and 2.2 min (44 empty bands, k·p interpolation between the k-points) on 4 vCPUs (AMD EPYC).", "Together these used 19 vCPU-minutes."]}}